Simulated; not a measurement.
{"formula": "GdCr2Si2", "space_group": "I4/mmm", "property": "relaxed structure and formation energy", "method": {"name": "r²SCAN", "program": "dft", "known_error": "On magnetic metals in our tests, it missed measured formation enthalpies by 0.08 eV per atom and volumes by 2% on average. Its competing phases and elements may have used one too. Put on one zero, their energies agreed within 0.13 meV per atom in nine of ten, but about one magnetic run in fifty ended in another state."}, "notes": ["A learned potential took the relaxation's first steps, and DFT finished it. No distortion of lower symmetry was looked for, except any that an order of spins or orbitals brings, so the crystal may be unstable against one.", "The hull is built from a list of measured and predicted phases of these elements, in the same method. Most of those were relaxed by a learned potential and then loosely by DFT, which in a few left the potential's cell as it was.", "In our tests the cohesive energies of 22 transition metals missed by 0.4 eV per atom on average, and a compound carries its elements' errors in proportion.", "The states at the Fermi level are averaged over about 0.1 eV.", "Our list of phases has no other structure of this formula, so none was compared.", "r²SCAN puts the magnetic metals Cr, Fe and Co too low in energy beside many of their compounds, so one that has been made can seem unstable, most of all where that element is among its competing phases. In our tests, the formation energies of CoSb, Co₂P, Zr₂Co, HfCo₂, FeGe, FeSi and Cr₃Si lay about 0.1 to 0.2 eV per atom above measured ones, but those of Pt's alloys with Cr or Fe (CrPt₃, FePt, FePt₃ and Fe₃Pt) lay about as far below.", "r²SCAN can give a metal moments that are too large, or that the real one lacks, and can choose the wrong order.", "r²SCAN's large moments on Cr made several metals' volumes over 5% too large in our tests."], "caution": "Some of these results are doubtful; see the notes after them.", "structure": {"cell": {"a": 4.009, "c": 10.713}, "sites": [["Gd", "2a", 0, 0, 0], ["Cr", "4d", 0, 0.5, 0.25], ["Si", "4e", 0, 0, 0.3881]], "relaxed_in": "r²SCAN", "before_relaxation": {"source": "a calculated one from the Materials Project", "space_group": "I4/mmm", "cell": {"a": 3.866, "c": 10.746}, "sites": [["Gd", "2a", 0, 0, 0], ["Cr", "4d", 0, 0.5, 0.25], ["Si", "4e", 0, 0, 0.3837]]}}, "values": {"formation_energy_eV_per_atom": -0.541, "energy_above_hull_meV_per_atom": 0, "cohesive_energy_eV_per_atom": 4.61, "band_gap_eV": 0.0, "states_at_fermi_level_per_eV_per_atom": 0.45, "unenhanced_sommerfeld_coefficient_mJ_per_K2_per_mol_of_atoms": 1.06, "density_g_per_cm3": 6.12, "volume_Å3_per_atom": 17.22, "magnetic_order": "ferrimagnetic", "kind_of_order_is_decided_in_this_method": false, "net_moment_μB_per_formula_unit": 7.08, "dimensions_of_bonding": 3, "is_polar": false, "nearest_neighbours_Å": {"Si–Si": 2.4, "Cr–Si": 2.49, "Gd–Si": 3.08}, "neighbours": {"Gd": "8 Si at 3.08 Å and 8 Cr at 3.35 Å", "Cr": "4 Si at 2.49 Å, 4 Cr at 2.83 Å and 4 Gd at 3.35 Å", "Si": "1 Si at 2.40 Å, 4 Cr at 2.49 Å and 4 Gd at 3.08 Å"}, "lowest_mixture_of_other_formulas": [{"formula": "Cr5Si3", "space_group": "P6_3/mcm", "share_of_atoms": 0.4, "formation_energy_eV_per_atom": -0.216, "structure_is_by_analogy": true}, {"formula": "GdSi", "space_group": "Cmcm", "share_of_atoms": 0.4, "formation_energy_eV_per_atom": -0.85, "structure_is_by_analogy": true}, {"formula": "Cr3Si", "space_group": "Pm-3n", "share_of_atoms": 0.2, "formation_energy_eV_per_atom": -0.161, "structure_is_from": "the Materials Project"}], "energy_above_that_mixture_meV_per_atom": -82}, "notes_on_the_results": {"notes": ["The formation energy is relative to ferromagnetic hcp Gd, antiferromagnetic bcc Cr and diamond Si.", "The Cr₅Si₃ in the mixture lies 29 meV per atom below a measured form, which is in space group I4/mcm (COD 1527284).", "The GdSi in the mixture lies 12 meV per atom below a measured form, which is in space group Pnma (COD 9007791).", "The relaxed crystal is itself among the listed phases, one from the Materials Project, and the Materials Project or the COD lists a sample in its space group.", "The magnetic order is undecided, since most of the net moment is that of Gd spins, alone or in chains or layers, on which the other spins' couplings largely cancel, and no order was obtained that differs only in that these alternate."]}, "run_times": {"relaxation_and_ground_state": ["r²SCAN single point, 10 runs (spin-polarised): from 8 s (5 atoms, 512 k-points, light settings) to 23 s (5 atoms, 972 k-points) on 4 vCPUs (AMD EPYC), summing to 2.2 min.", "r²SCAN single point, 3 runs (10 atoms, spin-polarised, light settings): from 10 s (288 k-points) to 11 s (256 k-points) on 16 vCPUs (AMD EPYC), summing to 31 s.", "r²SCAN relaxation (5 atoms, 512 k-points, spin-polarised, 11 steps): 33 s on 4 vCPUs (AMD EPYC).", "r²SCAN relaxation, 2 runs (spin-polarised, 6 steps): 11 s (5 atoms, 512 k-points) and 22 s (10 atoms, 240 k-points) on 16 vCPUs (AMD EPYC).", "r²SCAN single point with band energies (5 atoms, 972 k-points, bands at 210 k-points, spin-polarised): 16 s on 16 vCPUs (AMD EPYC).", "Together these used 32 vCPU-minutes."]}}